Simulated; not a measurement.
{"formula": "Rb3Tl2I5", "space_group": "C2/m", "property": "point defect", "of": {"defect": "K on Rb's site", "site": ["Rb", "2a", 0, 0, 0]}, "method": {"name": "r²SCAN+rVV10 supercell at one k-point, searched from several starting structures in PBEsol, corrected for its size, and set against HSE06's band edges", "program": "VASP 6.6.1, with our DFT code for the band edges and the permittivity, and pydefect 0.10.1 for the correction"}, "notes": ["Charges from +2 to −2 were calculated, in a supercell of 50 atoms whose images lie 12.4 Å apart. There, at one mean-value k-point, away from Γ, VASP relaxed 17 defect structures with PBEsol, and then, with r²SCAN+rVV10, the best at each charge that the defect held. A relaxation stops, often at its first step in the second functional, once it is predicted to gain under 4 meV more in the first or 8 meV in the second, and that gain is counted. One that runs out of steps may have up to 50 meV left. The size correction (after Kumagai and Oba) uses a static permittivity of 6.9 to 8.9 by axis. Of two sites it is on the one that is lowest at a charge of 0, by 0.01 eV in PBEsol. Its other charges were started only there, and on another site its levels may differ.", "An electron that might trap itself beside it wasn't sought. Only the nearest neighbours are listed, so longer bonds may be left out. In such a compound of Tl, HSE06's gap may be too wide as well as too narrow, and the levels' depths err with it. The edges' error also passes into the formation energies of charged states, and of those with a shallow or localised carrier.", "The remaining notes are on the crystal's structure and ground state.", "Without spin–orbit coupling, the gap in r²SCAN+rVV10 of a halide of Tl or Pb is typically about 10% too narrow.", "With spin–orbit coupling a gap in r²SCAN+rVV10 is usually too narrow, so it needn't be nearer the real one than the gap without."], "caution": "Some of these results are doubtful; see the notes after them.", "structure": {"cell": {"a": 16.777, "b": 5.072, "c": 12.377, "beta": 119.38}, "sites": [["Rb", "2a", 0, 0, 0], ["Rb", "4i", 0.2038, 0, 0.7958], ["Tl", "4i", 0.4021, 0, 0.5961], ["I", "2c", 0, 0, 0.5], ["I", "4i", 0.1962, 0, 0.3111], ["I", "4i", 0.402, 0, 0.1075]], "relaxed_in": "r²SCAN+rVV10", "starting_structure": "a calculated one from the Alexandria database"}, "values": {"host_band_gap_eV": 3.81, "stable_charges": [0], "transition_levels": [], "formation_energy_with_fermi_level_at_valence_band_top_eV": {"0": -0.01}, "formation_energy_with_fermi_level_in_mid_gap_eV": -0.01, "growth_for_these_energies": {"favours_the_defect": "most", "chemical_potentials_from_elements_at_0_K_eV": {"K": -1.94, "Rb": -1.97}, "in_equilibrium_with": ["the phases into which the crystal would decompose, in its place", "solid RbI from the Materials Project", "solid KI from the Materials Project"]}}, "ground_state": {"method": "r²SCAN+rVV10", "program": "our DFT code", "energy_above_hull_meV_per_atom": 13, "magnetic_order": "none"}, "notes_on_the_results": {"notes": ["Aligned by the mean electrostatic potential, HSE06's valence-band top lies 0.22 eV below r²SCAN+rVV10's, and its conduction-band bottom 0.19 eV above r²SCAN+rVV10's, whose gap is 3.40 eV with the supercell's settings. These values leave out spin–orbit coupling, which narrows the ground state's gap by 0.44 eV. Unless it is said below, a deep level stays put while those edges move, so its depth changes by that edge's shift.", "At a charge of 0, it has 6 I at 3.55 to 3.58 Å, where Rb had 6 I at 3.62 Å. At a charge of +1 the defect has the localised hole. 36% of its orbital is on one Tl, with 58% in all on six I nearby. The Tl's 6 bonds to I, of 3.50 to 3.53 Å, shorten by between 0.20 and 0.29 Å.", "These energies put the crystal 13 meV per atom above its competing phases of other formulas, which is within the functional's error, so it is taken as level with them, which narrows the chemical potentials' range or fixes them.", "The following capture's numbers are only for information, and aren't settled, since the energy of one of its two charges isn't. At a charge of +1 the defect can capture an electron from the conduction-band bottom, which frees 3.36 eV. The atoms then move, by 7.3 amu^½ Å in mass-weighted distance, and give 0.67 eV to phonons, so the emission peaks at 2.69 eV. Of that relaxation, 0.21 eV is the correction for the cell's size, mostly for the ions' polarisation beyond it. The motion and its forces are only those within the cell. By the forces that set off that motion, the phonons' mean energy is 10 meV, and so the Huang–Rhys factor is 68. That makes the band 0.19 eV wide at half its height in the cold, and 0.44 eV at 300 K. The two states' parabolas cross 2.7 eV up, which is the classical barrier to capture without light. Any error in HSE06's gap passes into these energies.", "These further numbers aren't settled. A state at a charge of +2 isn't counted, since this method can't put a further, loosely held hole on the same footing as the trapped first one. If it is counted, then by r²SCAN+rVV10's own states, at +2, +1 and 0, without the trapped one, (+2/0) lies 0.07 eV above the valence-band top.", "A hole traps itself beside it by 0.45 eV, and in the perfect crystal by 0.43 eV, so the defect hardly binds it, and the energy and levels at a charge of +1 aren't counted.", "These numbers aren't settled, and are only for information. With the Fermi level at the valence-band top, the formation energy came out at −0.46 eV at a charge of +1. A localised carrier's energy is from an orbital of the distorted cell without it, and moves with its band edge from r²SCAN to HSE06. Counted from the valence-band top, the runs put the level (+1/0) at 0.45 eV.", "I₂ is taken as no richer than at 1000 K and 1 bar, and all else is at 0 K. When neutral it costs about nothing, so it mixes freely with the host."], "on_the_method": {"known_error": "This sort of defect wasn't checked systematically, but donors' levels deeper than 0.1 eV were 0.4 eV from measured ones on average, and anion vacancies' 0.6 eV; formation energies were 0.5 eV off for Schottky and Frenkel pairs, nearly all in halides, and a like calculation of neutral oxygen vacancies was 0.8 eV off."}}, "run_times": {"this_property": ["Our DFT code, r²SCAN single point, 2 runs (10 atoms): 10 s (20 k-points) and 22 s (108 k-points) on 4 vCPUs (Intel Xeon).", "Our DFT code, r²SCAN single point with band energies (10 atoms, 20 k-points, bands at 62 k-points): 12 s on 16 vCPUs (Intel Xeon).", "Our DFT code, r²SCAN single point with band energies, 2 runs (10 atoms): 16 s (54 k-points, bands at 4 k-points) and 44 s (20 k-points, bands at 44 k-points) on 4 vCPUs (Intel Xeon).", "Our DFT code, HSE06 single point with band energies (10 atoms, 16 k-points, bands at 4 k-points): 77 s on 16 vCPUs (AMD EPYC).", "Our DFT code, r²SCAN DFPT Γ-point phonons, permittivity and Born charges with their ground state (10 atoms, 20 k-points, further k-points of its own for the field's response): 71 s on 16 vCPUs (Intel Xeon).", "pydefect, finite-size charge corrections, 19 runs: 2 to 5 s each on 4 vCPUs, summing to 54 s.", "Its runs, timed or not, include those on the perfect crystal, and any on an element, but not those behind its hull of competing phases."]}}